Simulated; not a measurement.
{"fragment": "cyclo[CCHCHCHCH]", "formula": "C5H4", "face": "PtSi(011)", "about": "Part of a network of reactions for the thermal atomic layer deposition of PtSi on itself. The slab was cut from the crystal at rev-vdW-DF2's lattice (a = 5.657, b = 3.626, c = 5.967 Å), and is 8.2 Å thick, with its lowest 50% of atoms held and Si outermost. In rev-vdW-DF2 it had the lowest surface energy of 37 endings of 9 low-index faces that aren't polar, each in its smallest cell, at chemical potentials midway between those of the film's equilibria with its two neighbouring solids. In rev-vdW-DF2's tests of this slab with Cl, CO and an adatom, a finer k-mesh than the energies' moved an energy of adsorption by up to 0.02 eV (1.4%), and more held layers by 0.11 eV (9.7%), where the percentages are of those energies' mean size.", "method": "Plane-wave PAW DFT. rev-vdW-DF2 made the structures and vibrations, from starts that learned potentials proposed, and r²SCAN+rVV10, optB88-vdW and RPBE are single points on those structures. optB88-vdW is close kin to rev-vdW-DF2, so their agreement shows little, and RPBE has no dispersion, so it binds large fragments too weakly. A star marks what is adsorbed. Each fragment is alone in its cell on a clean face, where a film that grows is crowded and rough. Energies are electronic, with no zero-point energy unless they say so. The slab is Pt48Si48, with its lowest 48 atoms held, in a cell of 1.58 nm² by 25 Å, with a dipole correction. Its k-mesh is 2×2 shifted for structures and 2×2 shifted for energies, which are extrapolated from a Gaussian smearing of 0.2 eV. Each energy had a search for lower electronic states. rev-vdW-DF2's also tested for a magnet, and the other methods have spin only where it found one. Free molecules and solids were relaxed in rev-vdW-DF2 too, in cells and meshes of their own, and each method has one cutoff for them and the slab. Atoms count as bonded within 1.22 times the sum of their covalent radii plus 0.1 Å, and hollows of different stacking aren't told apart. Wavenumbers are with the slab held still, so by the reduced mass the stretch of a bond to one of its atoms is too low, by up to about half where that atom is much the lighter.", "search": "The learned potential PET-MAD relaxed 112 starts, which were made by docking it at random sites. It then tried 96 changes to the lowest. Another learned potential relaxed 144 more starts. DFT relaxed 3 of the proposed structures.", "known_errors": ["Against 9 binding energies of H, O and small molecules on Ru, Rh and Ir, derived from measurements, the mean absolute error was 0.33 eV (29% of the mean size) in rev-vdW-DF2, 0.49 (43%) in r²SCAN+rVV10, 0.33 (29%) in optB88-vdW and 0.29 (25%) in RPBE. In rev-vdW-DF2, all of them were too strong. RPBE's error is mostly that of NH₃ and two alkanes, which it binds too weakly or not at all. In rev-vdW-DF2, 7 differences between them of over 0.2 eV (0.61 on average) were 25% off, and 100% had the right sign. So rev-vdW-DF2 missed our pass mark (0.2 eV and 25%, with differences under 50% off and 85% right in sign). Trends between faces are barely tested. No measured case had a halogen, a precursor or a large ligand, or was on Mo or a compound.", "A random 75 early fragments were searched again, about three times as hard and from another seed. In rev-vdW-DF2 that found a state over 0.1 eV lower (3% of a mean formation energy) in 6 of them, by at most 0.8 eV. The larger ones among them had had about 50 to 65 starts on PET-MAD, where later ones have 112."], "formation_energy_eV": {"reaction": "5 CH4(g) → cyclo[CCHCHCHCH]* + 8 H2(g)", "rev-vdW-DF2": 5.34, "r²SCAN+rVV10": 5.89, "optB88-vdW": 5.28, "RPBE": 6.54, "range": "1.26 eV, 22% of their mean size (0.61 eV without RPBE)", "signs": "agree"}, "in_rev-vdW-DF2": {"bonded": "C to 1 Si (×2)", "bonds_to_the_slab_Å": {"C1–Si(s)": [1.88], "C8–Si(s)": [1.98]}, "own_bonds_Å": {"C1–C2": 1.38, "C2–H3": 1.09, "C2–C4": 1.44, "C4–H5": 1.09, "C4–C6": 1.37, "C6–H7": 1.09, "C1–C8": 1.53, "C6–C8": 1.48, "C8–H9": 1.1}, "bader_charge_e": -1.15, "bader_charges_e": {"C1": -0.73, "C2": -0.02, "H3": 0.05, "C4": -0.02, "H5": 0.04, "C6": -0.04, "H7": 0.05, "C8": -0.55, "H9": 0.07}, "work_function_eV": {"clean": 5.07, "with_it": 4.69}, "largest_move_of_a_slab_atom_Å": 0.18, "structure_Å": "C1 0.00 0.00 1.43; C2 0.90 -0.73 2.19; H3 1.98 -0.60 2.16; C4 0.21 -1.73 2.97; H5 0.70 -2.44 3.63; C6 -1.13 -1.64 2.72; H7 -1.91 -2.26 3.16; C8 -1.39 -0.59 1.71; H9 -2.16 0.14 1.99; Si(s) 0.29 1.14 -0.04; Si(s) -1.95 -1.27 -0.05"}, "run_times": ["a search for a fragment's poses with the learned potential PET-MAD (105 atoms): 623 s on 16 vCPUs (AMD EPYC).", "relaxations with a learned potential, and not DFT (105 atoms): 16 s on one shared H100.", "rev-vdW-DF2 relaxation of a slab, 4 runs (96 to 105 atoms): 43 to 230 s each on 16 vCPUs (AMD EPYC, Intel Xeon).", "rev-vdW-DF2 single point on a slab, with a search for lower electronic states, 3 runs (96 to 105 atoms): 25 to 603 s each on 16 vCPUs (AMD EPYC, Intel Xeon).", "r²SCAN+rVV10 single point on a slab, with a search for lower electronic states, 2 runs (96 to 105 atoms): 137 to 162 s each on 16 vCPUs (AMD EPYC).", "optB88-vdW single point on a slab, with a search for lower electronic states, 2 runs (96 to 105 atoms): 42 to 131 s each on 16 vCPUs (AMD EPYC, Intel Xeon).", "RPBE single point on a slab, with a search for lower electronic states, 2 runs (96 to 105 atoms): 25 to 44 s each on 16 vCPUs (AMD EPYC, Intel Xeon).", "rev-vdW-DF2 force constants of an adsorbate by finite differences in the DFT code, 2 runs (105 atoms): 960 to 1,857 s each on 16 vCPUs (Intel Xeon)."]}